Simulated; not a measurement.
{"material": "amorphous In₅₇Zn₂₂Sn₁₃Ga₈ oxide", "nominal_atomic_percent": {"Ga": 3.26, "In": 23.22, "O": 59.27, "Sn": 5.3, "Zn": 8.96}, "how_its_cells_were_made": "The learned potential PET-MAD-S 1.6 cooled 6 melts of about 100 atoms (starting temperature 3300 to 3800 K) at 73 to 230 K/ps, with its pressure corrected to DFT's, to 45% of their starting temperature, and then to 300 K in a few ps. VASP, in r²SCAN+rVV10 without spin, then relaxed each glass's atoms and volume at 0 K. Springs kept the hot anions from pairing. So fast a quench leaves more disorder than a real glass has, and the composition may really crystallise or unmix.", "cell": "Number 2 of 6. One cell's values scatter about the glass's.", "atoms_in_the_cell": {"Ga": 3, "In": 23, "O": 60, "Sn": 6, "Zn": 9}, "structure": {"method": "A learned potential's quench, last relaxed in r²SCAN+rVV10 by our DFT code.", "cubic_cell_side_angstrom": 10.966, "positions_angstrom": {"Ga": [[2.7, 8.02, 9.22], [10.54, 4.78, 3.02], [1.0, 3.12, 9.97]], "In": [[5.58, 4.79, 7.41], [4.9, 6.81, 1.73], [5.93, 1.89, 9.48], [1.72, 10.37, 5.76], [6.99, 6.02, 4.38], [1.25, 7.19, 0.97], [0.96, 10.8, 9.61], [9.44, 8.07, 4.08], [1.78, 7.43, 4.05], [1.93, 5.21, 6.87], [8.96, 2.61, 0.83], [7.0, 2.37, 5.67], [5.29, 10.61, 7.27], [3.46, 4.91, 9.95], [4.21, 7.58, 6.47], [4.08, 1.2, 4.1], [5.95, 8.53, 9.66], [3.44, 2.15, 7.47], [9.51, 4.65, 5.77], [7.18, 5.51, 10.33], [2.98, 9.54, 1.41], [2.41, 1.96, 1.55], [4.11, 4.45, 4.4]], "O": [[2.65, 5.79, 4.99], [6.39, 7.64, 3.08], [8.21, 9.73, 4.65], [0.2, 8.42, 5.13], [10.19, 3.34, 10.24], [10.26, 0.06, 3.36], [1.02, 10.01, 7.7], [7.54, 7.61, 10.85], [9.67, 7.83, 8.37], [3.73, 5.87, 7.81], [10.86, 5.76, 6.81], [3.58, 0.5, 6.0], [5.59, 5.08, 3.01], [1.45, 7.28, 8.08], [4.9, 3.2, 5.94], [8.77, 2.07, 4.37], [9.35, 8.68, 2.04], [9.9, 10.04, 10.39], [5.61, 9.13, 5.82], [0.08, 3.85, 4.6], [8.19, 1.65, 9.79], [6.37, 10.59, 10.32], [0.32, 0.9, 5.69], [8.95, 5.31, 8.84], [6.65, 1.29, 7.38], [8.7, 0.71, 1.49], [4.23, 8.67, 8.36], [7.46, 4.41, 5.91], [6.88, 3.8, 8.88], [3.05, 7.5, 2.34], [0.72, 0.81, 0.57], [6.4, 6.57, 8.58], [1.01, 9.1, 2.0], [1.31, 4.68, 8.98], [10.62, 6.72, 10.75], [7.22, 9.52, 8.15], [5.19, 5.31, 0.26], [1.85, 1.31, 3.43], [0.65, 6.19, 2.69], [9.66, 2.92, 7.07], [5.32, 6.03, 5.64], [5.9, 2.01, 0.69], [2.05, 3.2, 6.45], [3.98, 2.91, 2.89], [2.82, 6.73, 10.59], [4.39, 3.45, 8.84], [1.34, 1.75, 8.79], [10.54, 3.11, 2.19], [2.87, 8.69, 5.31], [3.56, 0.44, 0.64], [6.26, 1.08, 4.2], [8.18, 7.26, 5.78], [7.72, 4.24, 0.92], [4.93, 8.71, 0.63], [4.29, 10.4, 2.94], [2.28, 3.53, 0.24], [4.3, 0.72, 8.72], [9.11, 5.78, 3.81], [6.82, 10.18, 2.33], [1.97, 9.19, 10.44]], "Sn": [[8.8, 3.25, 8.76], [8.12, 0.37, 3.46], [5.49, 0.06, 1.09], [10.43, 10.39, 1.46], [10.83, 6.14, 8.85], [10.91, 1.89, 3.98]], "Zn": [[9.37, 8.17, 10.35], [8.19, 10.7, 9.49], [0.49, 2.19, 7.06], [0.08, 8.42, 7.1], [7.48, 8.45, 1.64], [7.56, 9.09, 6.31], [8.09, 6.89, 7.69], [5.67, 9.35, 3.89], [5.79, 3.72, 1.59]]}}, "density": {"method": "The volume that VASP's r²SCAN+rVV10 gave after the learned potential's quench.", "known_error": "It was 4% from the measured density (root mean square) in 45 oxide glasses and dense films.", "g_per_cm3": 6.44}, "thermal_conductivity": {"method": "Calculated by the harmonic theory of Allen and Feldman, in r²SCAN+rVV10 without spin, by our plane-wave PAW DFT code. That relaxed the cell's atoms again at its volume, to 0.003 eV/Å, and found its force constants by perturbation theory, at 500 eV and Γ. They were interpolated to 4×4×4 wavevectors, with the long-ranged forces of the Born charges. A mode's diffusivity sums its couplings to the others by the heat flux, and we gave that sum's delta function a Gaussian's standard deviation of 0.99 meV, which is four spacings of the lower half of the modes. The modes have Bose–Einstein statistics, and the structure is frozen at every temperature. Anharmonicity, the long free paths of sound waves, any electrons' heat and a film's interfaces are left out.", "known_error": "It usually reads low, and it failed its check on films. For about 55 bulk oxide glasses at room temperature, it gave a median 0.8 of the measured value, and 0.65 to 1.1 for eight in ten. About a quarter of those were measured as diffusivities, which we multiplied by our own heat capacities. For 19 oxide and nitride films the median was 0.8 too, but that range was 0.5 to 1.6, and it predicted the changes between one laboratory's films no better than assuming none. In–Zn and In–Ga–Zn oxides read 0.45 to 0.75, and no oxide of Hf or Zr could be checked. Other temperatures are nearly unchecked, and the cold values can be much lower still, as Si₃N₄'s was at 100 K.", "at_300_k_w_per_m_k": 0.764, "along_x_y_and_z_at_300_k_w_per_m_k": [0.732, 0.792, 0.767], "by_temperature_w_per_m_k": {"100 K": 0.435, "150 K": 0.568, "200 K": 0.659, "250 K": 0.721, "300 K": 0.764, "400 K": 0.815, "500 K": 0.843, "600 K": 0.859}}, "dielectric_response": {"method": "Perturbation theory in r²SCAN+rVV10 by our DFT code, on a shifted 2×2×2 mesh, with the ions' part from the harmonic modes at Γ. One soft mode can dominate that part in a cell.", "known_error": "These weren't themselves checked against measurements. In 356 oxide cells both constants were a median 2% above those of a method in VASP, whose static constant erred by about 25% against measured oxides. That one was 1.6 to 1.8 times too high for five of nine films with much La or Zr, and only 0.4 to 0.6 of the four highest measured constants, those of Nb₂O₅, SrTa₂O₆, LaLuO₃ and a bismuth borate.", "electronic_dielectric_constant": 4.34, "static_dielectric_constant": 13.5, "mean_born_charges_e": {"Ga": 2.88, "In": 3.25, "O": -2.11, "Sn": 3.95, "Zn": 2.14}}, "notes_on_the_results": {"remarks": ["1 of the 6 melts showed Bragg peaks at first, and ended amorphous only when cooled again, faster."]}, "run_times": ["r²SCAN+rVV10 relaxation, perturbation theory with a field and Allen–Feldman sums in our DFT code (101 atoms): 747 s on 16 vCPUs (AMD EPYC)."]}